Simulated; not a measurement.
{"formula": "ZrAgAl2", "space_group": "P4/mmm", "property": "plasma frequency and Fermi velocity", "method": {"name": "r²SCAN", "program": "The DFT code and BoltzTraP2 26.3.1", "known_error": "In our tests on 28 metals, its plasma frequencies missed the measured ones by 13% in the median and were mostly too high, most of all in the magnets Fe and FeSn, at 1.7 and 2.6 times the measured."}, "notes": ["BoltzTraP2 interpolated the bands from 270 irreducible k-points. The sums over the Fermi surface are at 300 K, without spin–orbit coupling. The plasma frequency is Drude's, unscreened. All electrons are taken to have one mean free path λ, which isn't calculated. Correlations that make electrons heavier are left out."], "structure": {"cell": {"a": 4.211, "c": 3.981}, "sites": [["Zr", "1a", 0, 0, 0], ["Ag", "1c", 0.5, 0.5, 0], ["Al", "2e", 0, 0.5, 0.5]], "relaxed_in": "r²SCAN", "starting_structure": "a calculated one, made by putting other elements into a structure from the Materials Project or the Crystallography Open Database and relaxing it with the learned potential PET-OMat"}, "values": {"plasma_frequency_eV": 4.8, "rms_fermi_velocity_1e5_m_per_s": 6.68, "resistivity_times_mean_free_path_1e-16_ohm_m2": 15.4, "lowest_plasma_frequency_eV": 4.37, "highest_plasma_frequency_eV": 5.57, "resistivity_times_mean_free_path_along_best_axis_1e-16_ohm_m2": 10.9, "resistivity_times_mean_free_path_along_worst_axis_1e-16_ohm_m2": 19.3}, "ground_state": {"method": "r²SCAN", "program": "dft", "energy_above_hull_meV_per_atom": 68, "magnetic_order": "none"}, "notes_on_the_results": {"notes": ["The plasma frequency is 4.37 eV in the ab plane and 5.57 along c, with a root mean square of 4.80. On their own k-mesh, these sums have 0.35 states per eV and atom at the Fermi level.", "The resistivity times λ is 19.3 × 10⁻¹⁶ Ω m² in the ab plane and 10.9 along c, with a harmonic mean of 15.4."]}, "run_times": {"this_property": ["r²SCAN single point with band energies, 3 runs (4 atoms, 600 k-points): from 7 s (bands at 112 k-points) to 9 s (bands at 320 k-points) on 4 vCPUs (AMD EPYC), summing to 23 s.", "BoltzTraP2, band interpolation and Boltzmann transport, 2 runs (4 atoms, 3 bands): 8 s (112 irreducible k-points) and 9 s (270 irreducible k-points) on 4 vCPUs (Intel Xeon).", "Together these used 2.7 vCPU-minutes."]}}